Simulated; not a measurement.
{"formula": "Ba2TiS4", "space_group": "P2_1/m", "property": "point defect", "of": {"defect": "Ti vacancy"}, "method": {"name": "r²SCAN+rVV10 supercell at one k-point, searched from several starting structures in PBEsol, corrected for its size, and set against HSE06's band edges", "program": "VASP 6.6.1, with our DFT code for the band edges and the permittivity, and pydefect 0.10.1 for the correction"}, "notes": ["Charges from +2 to −4 were calculated, in a supercell of 56 atoms whose images lie 11.5 Å apart. There, at one mean-value k-point, away from Γ, VASP relaxed 48 defect structures with PBEsol, and then, with r²SCAN+rVV10, the best at each charge that the defect held. A relaxation stops, often at its first step in the second functional, once it is predicted to gain under 4 meV more in the first or 8 meV in the second, and that gain is counted. One that runs out of steps may have up to 50 meV left. The size correction (after Kumagai and Oba) uses a static permittivity of 9.8 to 15.8 by axis.", "The remaining notes are on the crystal's structure and ground state.", "The gap in r²SCAN+rVV10 is typically 20 to 30% too narrow, by our tests."], "caution": "Some of these results are doubtful; see the notes after them.", "structure": {"cell": {"a": 6.809, "b": 6.763, "c": 8.972, "beta": 109.54}, "sites": [["Ba", "2e", 0.2054, 0.25, 0.0388], ["Ba", "2e", 0.299, 0.25, 0.5794], ["Ti", "2e", 0.791, 0.25, 0.2116], ["S", "2e", 0.5777, 0.25, 0.3582], ["S", "2e", 0.63, 0.25, 0.9462], ["S", "4f", -0.0097, 0.0059, 0.7241]], "relaxed_in": "r²SCAN+rVV10", "starting_structure": "a calculated one from the Alexandria database"}, "values": {"host_band_gap_eV": 3.3, "stable_charges": [2, 0, -2, -4], "transition_levels": [{"charges": "+2/0", "above_valence_band_eV": 1.29, "below_conduction_band_eV": 2.01}, {"charges": "0/-2", "above_valence_band_eV": 1.92, "below_conduction_band_eV": 1.38}, {"charges": "-2/-4", "above_valence_band_eV": 3.08, "below_conduction_band_eV": 0.23}], "formation_energy_with_fermi_level_at_valence_band_top_eV": {"+2": -1.05, "+1": 0.36, "0": 1.53, "-1": 3.78, "-2": 5.38, "-4": 11.53}, "formation_energy_with_fermi_level_in_mid_gap_eV": 1.53, "growth_for_these_energies": {"favours_the_defect": "most", "chemical_potentials_from_elements_at_0_K_eV": {"Ti": -4.64}, "in_equilibrium_with": ["solid Ba₃TiS₅ from the Materials Project", "solid BaS₃ from the Materials Project"]}, "opposite_growth": {"chemical_potentials_from_elements_at_0_K_eV": {"Ti": -2.06}, "in_equilibrium_with": ["solid Ba₃TiS₅ from the Materials Project", "solid BaTi₁₂S₁₆ (structure by analogy)"], "adds_to_formation_energy_eV": 2.58}, "capture_of_a_carrier": {"charge_before": -1, "captures": "electron", "zero_phonon_line_eV": 1.71, "relaxation_energy_eV": 1.1, "mean_phonon_energy_meV": 23, "huang_rhys_factor": 46.6, "classical_barrier_to_nonradiative_capture_eV": 0.09, "emission_peak_if_radiative_eV": 0.61, "emission_width_at_300_K_eV": 0.58}}, "ground_state": {"method": "r²SCAN+rVV10", "program": "our DFT code", "energy_above_hull_meV_per_atom": 0, "magnetic_order": "none"}, "notes_on_the_results": {"notes": ["Aligned by the mean electrostatic potential, HSE06's valence-band top lies 0.35 eV below r²SCAN+rVV10's, and its conduction-band bottom 0.33 eV above r²SCAN+rVV10's, whose gap is 2.62 eV with the supercell's settings. Unless it is said below, a deep level stays put while those edges move, so its depth changes by that edge's shift.", "The level (+2/0) takes more than one electron at once (negative U), and there the charge +1 lies 0.12 eV higher. The level (0/−2) takes more than one electron at once (negative U), and there the charge −1 lies 0.33 eV higher. The level (−2/−4) takes more than one electron at once (negative U), and there the charge −3 lies 0.27 eV higher with its hole self-trapped (and its self-interaction taken out).", "At a charge of −4, its 4 nearest S (at first 2.23 to 2.26 Å away) move by 0.1 to 0.5 Å outwards. At a charge of −2, its 4 nearest S (at first 2.23 to 2.26 Å away) move by up to 0.4 Å outwards and 0.5 Å inwards, and two S have formed a bond of 2.10 Å. At a charge of 0, one S atom nearby moves 1.7 Å towards the site, and then has 2 S at 2.07 Å. At a charge of +2, one S atom nearby moves 2.2 Å, into the empty site, and then has 3 S at 2.05 Å.", "At a charge of −1 the defect can capture an electron from the conduction-band bottom, which frees 1.71 eV. The atoms then move, by 6.6 amu^½ Å in mass-weighted distance, and give 1.10 eV to phonons, so the emission peaks at 0.61 eV. Of that relaxation, 0.15 eV is the correction for the cell's size, mostly for the ions' polarisation beyond it. The motion and its forces are only those within the cell. By the forces that set off that motion, the phonons' mean energy is 23 meV, and so the Huang–Rhys factor is 47. That makes the band 0.38 eV wide at half its height in the cold, and 0.58 eV at 300 K. The two states' parabolas cross 0.09 eV up, which is the classical barrier to capture without light. Any error in HSE06's gap passes into these energies. This capture is at the level (−1/−2), 1.59 eV above the valence-band top and 1.71 eV below the conduction-band bottom. That isn't among the levels above, since the state at a charge of −1 misses being stable by 0.33 eV where it comes nearest. In that state, with one unpaired electron and 86% of the atoms' spin on two S, one S atom nearby moves 1.2 Å towards the site, and then has 1 S at 2.06 Å. Stiff modes rule the phonons' mean energy, so the Huang–Rhys factor is a lower bound. The electron is taken from its band's edge, though by this method it first traps itself in this crystal, by 0.19 eV, which would lower the zero-phonon line by as much. In our tests in GaN, this method's emission peaks were 0.15 to 0.9 eV too low.", "At a charge of −2 or above, the vacancy's holes can bond the anions around it in many ways. So further starting structures brought those anions together, or moved one towards the empty site. The most promising new structures, if any, were also relaxed in r²SCAN+rVV10, and count where it finds them clearly lower. A still lower one isn't ruled out. That near the conduction-band bottom, and at so high a charge, (−2/−4) may not lie in the gap at all, given the error of the correction for the cell's size.", "With the Fermi level at the valence-band top, the formation energy is 8.72 eV at a charge of −3. By these runs that charge is never stable.", "With the Fermi level less than 0.53 eV above the valence-band top, or less than 0.61 eV below the conduction-band bottom, its energy is below zero, so it would form until it had pushed the Fermi level back.", "The size correction reaches 2.7 eV, so the energy at a charge of −4 is less sure. The level (−2/−4) lies inside r²SCAN's own conduction band, and would leave the gap if it moved with that edge to HSE06's. By this method, the last electron at a charge of −4 is bound hardly more deeply, if at all, than one that traps itself in the perfect crystal, which gains 0.19 eV with its self-interaction avoided. So it may belong or pass to the host, and that charge may not be stable. At a charge of +2 it has in effect become S on Ti's site beside a vacancy of S. No barrier to that change was calculated, so a plain vacancy may persist, with other levels. Only the nearest neighbours are listed, so longer bonds may be left out. HSE06 often makes so wide a gap too narrow, by a few tenths of an eV or, in the widest, by over 2 eV, so levels may lie further from one edge or both than is given, and one just inside the true gap may be missed. The edges' error also passes into the formation energies of charged states, and of those with a shallow or localised carrier.", "Another form of this crystal is 3 meV per atom lower, so this one may be unstable to a distortion that this supercell can't hold."], "on_the_method": {"known_error": "This sort of defect wasn't checked systematically, but donors' levels deeper than 0.1 eV were 0.4 eV from measured ones on average, and anion vacancies' 0.6 eV; formation energies were 0.5 eV off for Schottky and Frenkel pairs, nearly all in halides, and a like calculation of neutral oxygen vacancies was 0.8 eV off."}}, "run_times": {"this_property": ["Our DFT code, r²SCAN single point, 2 runs (14 atoms): 12 s (24 k-points) and 25 s (96 k-points) on 4 vCPUs (AMD EPYC).", "Our DFT code, r²SCAN single point with band energies, 3 runs (14 atoms, 24 k-points): from 9 s (bands at 50 k-points) to 17 s (bands at 86 k-points) on 16 vCPUs (AMD EPYC), summing to 36 s.", "Our DFT code, r²SCAN single point with band energies (14 atoms, 24 k-points, bands at 10 k-points): 15 s on 4 vCPUs (AMD EPYC).", "Our DFT code, HSE06 single point with band energies (14 atoms, 24 k-points, bands at 3 k-points): 2.7 min on 16 vCPUs (AMD EPYC).", "Our DFT code, r²SCAN single point with band energies (14 atoms, 72 k-points, bands at 4 k-points): 21 s on 4 vCPUs (Intel Xeon).", "Our DFT code, r²SCAN DFPT Γ-point phonons, permittivity and Born charges with their ground state (14 atoms, 40 k-points, further k-points of its own for the field's response): 42 s on 16 vCPUs (AMD EPYC).", "pydefect, finite-size charge corrections, 54 runs: 2 to 4 s each on 4 vCPUs, summing to 2.0 min.", "Its runs, timed or not, include those on the perfect crystal, and any on an element, but not those behind its hull of competing phases."]}}